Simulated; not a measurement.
{"what": "Modifying a surface, as before an etch: N replaced by 3 Cl, on bare β-Mo₂N(001)", "coverage": "4 exchanges in the cell, which is 2.8 per nm², or 1/2 for each (1×1) cell of the unreconstructed face", "series": "The coverage changes, through 1, 4 and 8 in the cell.", "method": "Plane-wave PAW DFT in our DFT code, with a smooth cutoff centred on 570 eV, a Γ-centred 3×3 mesh, a dipole correction, and Gaussian smearing of 0.2 eV, extrapolated to zero. Slabs and gases were relaxed in r²SCAN+rVV10. RPBE and rev-vdW-DF2 are single points on the r²SCAN+rVV10 structures and lattice, and of those only rev-vdW-DF2 has dispersion. The cell keeps the untreated lattice, so a modified layer can be strained. Energies have no zero-point, thermal or spin–orbit terms, and none is a barrier. Each slab's energy had a search for lower electronic states, spin-polarised ones included. Each gas is the lowest of a few shapes, in each functional's own lowest spin, which needn't be the measured ground state.", "starting_surface": "Mo₆₄N₃₂, over 144.3 Å². The slab was cut from the bulk crystal, with 4 atomic layers. The lowest 2 are held at the bulk's places. The best arrangements from annealing with the learned potential PET-MAD-S were at most 0.01 eV lower in DFT. In r²SCAN+rVV10 this slab is slightly lower with weak magnetic moments, which may be an artefact of the functional.", "search": "Basin hopping with short anneals, on the learned potentials PET-MAD-XS and PET-MAD-S (1.6), which have no spin, tried 19,514 structures, with the added atoms on the surface, in its bonds and beneath it. The surface's own atoms could move, but none was added or lost beyond the exchange, which fixes only the net composition. A structure didn't count if a molecule had come off, if two like added atoms had bonded, if one lay among the held atoms, or if it stood over 6 Å above the starting top. DFT calculated 8 of them and relaxed 7, with PET-MAD-S choosing the optimiser's steps. 8 others went uncalculated, for want of time. The lowest in this cell needn't be the real surface's form, nor one that it can reach.", "known_errors": "This surface's values haven't been checked against measurements. On elemental metals, r²SCAN+rVV10 overbound 14 measured adatoms by a mean 12% of their bonds (0.41 eV), and RPBE erred by 5%. Against nine measured enthalpies of reactions among main-group gases, the bare electronic energies were off by a mean 2% (0.16 eV) in r²SCAN+rVV10, 8% in RPBE, 5% in rev-vdW-DF2 and 2% in HSE06. Against four of tungsten's fluorides, which also lack spin–orbit coupling, r²SCAN+rVV10 overbound by a mean 7% (0.9 eV). Removal energies haven't been checked against measurements, and aren't etch rates. They can jump by several eV between coverages, with how well the hole heals. Of about 1,600 whose remaining atoms another calculation also reached, a fifth were over 10% lower with the rest in its lowest known form. RPBE's removal energies can be far below the others'. In one test each on Si, TiN and HfO₂, relaxing the slabs in RPBE at its own volume raised them by 1, 5 and 19% (up to 0.65 eV), which closed under a fifth of that difference. A second search, twice as hard and from another seed, ended over 0.05 eV a cell above or below the first in 3 of 78 plain overlayers, and in 33 of 76 rebuilt layers. Those 33 differed by a median 3% of the mean reaction energy (0.04 eV), and four by over 10%. On the same structures and one k-point, VASP differed from our DFT code by a mean 0.7% in both 173 reaction energies (0.01 eV) and 100 removal energies (0.03 eV).", "doubts": ["Some of these results are doubtful; see the notes after them."], "lowest_structure_in_r²SCAN+rVV10": "The added atoms lie on the surface, and break none of its back bonds.", "reaction_energies_eV (negative is downhill)": [{"reaction": "N(surface) + 3 HCl(g) → 3 Cl(surface) + NH₃(g)", "mean_from_the_starting_surface": {"r²SCAN+rVV10": -4.56, "RPBE": -2.72, "rev-vdW-DF2": -4.01}, "methods_on_its_sign": "they agree", "mean_from_1_to_4_in_the_cell": {"r²SCAN+rVV10": -4.05, "RPBE": -2.2, "rev-vdW-DF2": -3.6}}, {"reaction": "N(surface) + 3/2 Cl₂(g) → 3 Cl(surface) + 1/2 N₂(g)", "mean_from_the_starting_surface": {"r²SCAN+rVV10": -6.44, "RPBE": -4.63, "rev-vdW-DF2": -5.75}, "methods_on_its_sign": "they agree"}], "taking_off_an_atom": {"about": "The energy to take one atom of the surface into the gas, alone or with ligands from within 5 Å. PET-MAD-S ranked up to 12 unlike atoms that have enough within that reach, mostly with only their own and the nearest others, and DFT relaxed what the easiest of those left behind. That had no further search, so each value is an upper bound on its reaction's energy in this cell. A lone atom was taken from a modified site. Bonds and moves are net changes, since a like atom can drop into the hole. Only these products were tried.", "from_this_surface": [{"leaves_as": "Mo(g)", "its_unpaired_electrons_in_r²SCAN+rVV10": 6, "energy_eV": {"r²SCAN+rVV10": 6.25, "RPBE": 5.7, "rev-vdW-DF2": 7.11}, "methods_on_the_sign": "they agree", "bonds_cut": {"Mo–N": 2, "Mo–Mo": 1, "Mo–Cl": 2}, "net_bonds_gained_by_the_rest": {"Mo–Cl": 1}, "atoms_tried": 12, "largest_move_of_the_rest_Å": 0.57, "doubts": ["Some of these results are doubtful; see the notes after them."], "notes_on_the_results": {"doubts": ["It's magnetic in r²SCAN+rVV10 (8.2 μB over all atoms) but hardly or not at all in RPBE, so that may be r²SCAN's known excess of magnetism."]}}, {"leaves_as": "MoCl₅(g)", "its_unpaired_electrons_in_r²SCAN+rVV10": 1, "energy_eV": {"r²SCAN+rVV10": 8.13, "RPBE": 3.99, "rev-vdW-DF2": 7.72}, "methods_on_the_sign": "they agree", "bonds_cut": {"Mo–N": 2, "Mo–Cl": 12}, "net_bonds_gained_by_the_rest": {"Mo–Cl": -2}, "its_ligands": "It had 2 of its 5 ligands, but by the net change it left 1 of those behind, and took 4 from other atoms.", "atoms_tried": 12, "largest_move_of_the_rest_Å": 2.21, "doubts": ["Some of these results are doubtful; see the notes after them."], "notes_on_the_results": {"doubts": ["It's magnetic in r²SCAN+rVV10 (8.5 μB over all atoms) but hardly or not at all in RPBE, so that may be r²SCAN's known excess of magnetism.", "In r²SCAN+rVV10 the program warned of: unconfirmed state.", "In RPBE the program warned of: unconfirmed state.", "In rev-vdW-DF2 the program warned of: unconfirmed state."]}}], "from_the_starting_surface": [{"leaves_as": "Mo(g)", "its_unpaired_electrons_in_r²SCAN+rVV10": 6, "energy_eV": {"r²SCAN+rVV10": 6.78, "RPBE": 6.46, "rev-vdW-DF2": 7.76}, "methods_on_the_sign": "they agree", "bonds_cut": {"Mo–N": 3}, "atoms_tried": 3, "largest_move_of_the_rest_Å": 0.22, "doubts": ["Some of these results are doubtful; see the notes after them."], "notes_on_the_results": {"doubts": ["It's magnetic in r²SCAN+rVV10 (8.7 μB over all atoms) but hardly or not at all in RPBE, so that may be r²SCAN's known excess of magnetism.", "In r²SCAN+rVV10 the program warned of: unconfirmed state.", "In RPBE the program warned of: unconfirmed state.", "In rev-vdW-DF2 the program warned of: unconfirmed state."]}}]}, "the_modified_layer": {"about": "All in r²SCAN+rVV10, as means over each group. For the surface's own atoms, two numbers are the values before and after the modification. Bonds are judged by distance. A back bond joins two of the starting surface's atoms, other than H and terminal groups, and counts as broken once it's 25% longer or another atom has gone into it. ICOHP (more negative for a stronger covalent bond, and not a bond energy) and the bond order ICOBI come from our DFT code's own, still provisional projection, and compare only between bonds of the same elements. Bader's charges are left out where their basins are in doubt. Löwdin's depend on the projection, and show only trends.", "added_atoms": [{"atoms": "7 Cl, bonded to 2 Mo", "height_over_those_Å": 1.93, "Bader_charge_e": -0.58, "Löwdin_charge_e": -0.28, "Cl–Mo": {"length_Å": 2.496, "range_Å": [2.34, 2.68], "ICOHP_eV": -2.65, "ICOBI": 0.4}}, {"atoms": "4 Cl, bonded to 3 Mo", "height_over_those_Å": 1.66, "Bader_charge_e": -0.6, "Löwdin_charge_e": -0.23, "Cl–Mo": {"length_Å": 2.605, "range_Å": [2.49, 2.73], "ICOHP_eV": -1.92, "ICOBI": 0.29}}, {"atoms": "1 Cl, bonded to 4 Mo", "height_over_those_Å": 1.77, "Bader_charge_e": -0.6, "Löwdin_charge_e": -0.28, "Cl–Mo": {"length_Å": 2.744, "range_Å": [2.61, 3.01], "ICOHP_eV": -1.38, "ICOBI": 0.21}}], "lowest_and_highest_added_atom_over_the_starting_top_Å": [1.27, 1.67], "mean_distance_to_the_nearest_like_added_atom_Å": {"Cl": 3.17}, "the_surface's_atoms": [{"atoms": "5 Mo, bonded to 1 Cl of the added atoms", "rise_Å": -0.06, "Bader_charge_e": [0.68, 0.8], "change_of_Löwdin_charge_e": 0.03, "back_bonds_an_atom": {"before": 3.8, "kept": 3.0, "lost_in_the_exchange": 0.8, "new": {"Mo": 0.8}}, "kept_back_bonds": {"to": "Mo, N", "length_Å": [2.433, 2.41], "ICOHP_eV": [-2.93, -3.08], "ICOBI": [0.609, 0.623]}}, {"atoms": "8 Mo, bonded to 2 Cl of the added atoms", "rise_Å": 0.01, "Bader_charge_e": [0.82, 0.95], "change_of_Löwdin_charge_e": 0.04, "back_bonds_an_atom": {"before": 3.4, "kept": 2.5, "lost_in_the_exchange": 0.9, "new": {"Mo": 1.0}}, "kept_back_bonds": {"to": "Mo, N", "length_Å": [2.273, 2.287], "ICOHP_eV": [-3.47, -3.33], "ICOBI": [0.617, 0.575]}}, {"atoms": "3 Mo, bonded to 3 Cl of the added atoms", "rise_Å": 0.08, "Bader_charge_e": [0.83, 0.82], "change_of_Löwdin_charge_e": -0.05, "back_bonds_an_atom": {"before": 3.3, "kept": 1.7, "lost_in_the_exchange": 1.7, "new": {"Mo": 1.3}}, "kept_back_bonds": {"to": "Mo, N", "length_Å": [2.306, 2.334], "ICOHP_eV": [-3.41, -3.33], "ICOBI": [0.635, 0.613]}}], "broken_back_bonds_in_the_cell": 0, "the_cell's_net_and_summed_absolute_moments_μB": {"before": [2.09, 7.2], "after": [-0.2, 7.6], "note": "7.0 of that last sum lies on the held atoms at the slab's back, and not in the modified layer."}}, "levels_eV": {"work_function_before_and_after": {"r²SCAN+rVV10": [3.79, 4.95], "RPBE": [3.61, 4.73], "rev-vdW-DF2": [4.12, 5.04]}, "its_change": {"r²SCAN+rVV10": 1.17, "RPBE": 1.12, "rev-vdW-DF2": 0.92}}, "other_structures": {"others_that_r²SCAN+rVV10_relaxed_to_within_0.01_to_0.2_eV_a_cell": 2, "some_with_other_sites_or_bonds (which needn't be the next lowest)": [{"r²SCAN+rVV10_energy_above_this_one_eV_a_cell": 0.54, "added_atoms": "8 Cl bonded to 2 Mo; 4 Cl bonded to 3 Mo. Broken bonds of the surface's own: 6. New ones: 6."}, {"r²SCAN+rVV10_energy_above_this_one_eV_a_cell": 1.01, "added_atoms": "8 Cl bonded to 2 Mo; 4 Cl bonded to 3 Mo. Broken bonds of the surface's own: 12. New ones: 12."}]}, "structure": {"about": "Relaxed in r²SCAN+rVV10, in Cartesian Å, and without its 48 deepest atoms.", "cell": [[12.014, 0.0, 0.0], [0.0, 12.014, 0.0], [0.0, 0.0, 26.0]], "added": ["Cl 5.25 2.69 10.03", "Cl 2.19 0.22 10.02", "Cl 6.20 9.84 10.00", "Cl 7.43 6.14 9.93", "Cl 1.46 5.95 9.91", "Cl 10.47 5.96 9.90", "Cl 4.49 6.07 9.86", "Cl 11.75 9.00 9.83", "Cl 9.36 0.04 9.81", "Cl 11.86 2.72 9.78", "Cl 8.57 3.19 9.67", "Cl 3.01 9.13 9.63"], "others": ["N 8.93 8.99 8.34", "N 2.90 3.08 8.31", "Mo 4.57 10.40 8.15", "Mo 1.43 7.71 8.15", "Mo 10.53 4.25 8.15", "Mo 4.48 4.33 8.14", "Mo 7.73 1.43 8.11", "N 5.99 0.08 8.08", "Mo 1.58 1.60 8.08", "Mo 7.54 7.57 8.07", "Mo 10.41 10.39 8.06", "Mo 1.59 10.54 8.04", "N 0.01 11.94 7.98", "Mo 10.57 7.53 7.97", "Mo 4.56 1.55 7.95", "Mo 10.51 1.48 7.92", "Mo 7.44 10.49 7.92", "Mo 1.46 4.60 7.87", "Mo 7.52 4.60 7.85", "Mo 4.52 7.37 7.79", "Mo 8.98 5.98 6.30", "Mo 6.00 2.96 6.29", "Mo 2.97 6.02 6.29", "Mo 11.96 6.03 6.29", "Mo 3.00 11.98 6.28", "Mo 6.04 9.03 6.27", "Mo 0.01 9.02 6.24", "Mo 2.97 9.06 6.24", "Mo 9.02 12.01 6.22", "Mo 0.02 3.01 6.22", "Mo 5.98 6.00 6.22", "Mo 9.04 2.96 6.21", "Mo 9.03 9.03 6.18", "Mo 3.00 2.99 6.17", "N 10.50 4.50 6.14", "N 1.48 7.52 6.14", "N 4.51 4.50 6.12", "N 4.48 10.50 6.11", "N 7.50 1.50 6.10", "N 7.51 7.51 6.08", "N 1.50 1.48 6.07", "N 10.53 10.53 6.06", "Mo 6.00 12.01 6.02", "Mo 12.01 0.01 5.96"]}, "notes_on_the_results": {"doubts": ["It's magnetic in r²SCAN+rVV10 (7.6 μB over all atoms) but hardly or not at all in RPBE, so that may be r²SCAN's known excess of magnetism.", "Of the starting surface: It's magnetic in r²SCAN+rVV10 (7.2 μB over all atoms) but hardly or not at all in RPBE, so that may be r²SCAN's known excess of magnetism."]}, "run_times": ["r²SCAN+rVV10 relaxation of the starting surface in our DFT code, with other functionals' single points (96 atoms): 3,302 s on 32 vCPUs (AMD EPYC).", "r²SCAN+rVV10 relaxations of a gas in our DFT code, with other functionals' single points, 6 runs (1 to 6 atoms): 56 to 924 s each on 8 vCPUs (AMD EPYC).", "r²SCAN+rVV10 relaxations with the treatment undone, in our DFT code (96 atoms): 7,350 s on 32 vCPUs (AMD EPYC 9755).", "r²SCAN+rVV10 relaxations of the surfaces that products leave behind, in our DFT code, with other functionals' single points (95 atoms): 12,346 s on 32 vCPUs (AMD EPYC).", "basin hopping on the learned potentials PET-MAD-XS and PET-MAD-S (1.6), 2 runs (104 atoms): 1,564 to 2,417 s each on 16 vCPUs (AMD EPYC, Intel Xeon).", "r²SCAN+rVV10 relaxations of a coverage's candidates in our DFT code, with other functionals' single points (104 atoms): 26,844 s on 32 vCPUs (Intel Xeon 6975P-C).", "r²SCAN+rVV10 relaxations of a coverage's candidates in our DFT code, with other functionals' single points (104 atoms): 5,277 s on 60 vCPUs (AMD EPYC).", "r²SCAN+rVV10 relaxations of the surfaces that products leave behind, in our DFT code, with other functionals' single points (98 atoms): 13,627 s on 60 vCPUs (Intel Xeon)."]}